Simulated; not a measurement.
{"material": "amorphous Ta₀.₉Al₀.₁O₂.₄ on Ge", "family": "amorphous insulators on silicon, germanium and other cubic channels", "design": {"channel": "Ge", "host": "Ta", "guest": "Al", "share": 0.1, "nitrogen": 0}, "what": "one periodic stack of amorphous Ta₀.₉Al₀.₁O₂.₄ and Ge(001), with two interfaces", "formula": "Al4Ta32Ge88O102", "method": "A stack is periodic, with two abrupt interfaces on Ge(001), and has no native oxide, interlayer, hydrogen or fixed charge. The insulator has just enough extra anions to take the electrons of the faces' cut bonds. The insulator was melted and quenched between the faces by the learned potential PET-MAD, with every mass set to 25 u, under restraints that keep the channel whole, its back bonds free of anions, the anions apart and the film unpolarised. Then r²SCAN relaxed it for up to about eight steps at one k-point, with the channel's inner planes held, and lined up the two sides by the potentials at their atoms. The insulator's edges are medians over 6 cells of the glass alone, which PET-MAD quenched and r²SCAN relaxed. They are from PBE0 with 1/ε∞ of exact exchange, in one snapshot of PET-MAD's zero-point and 300 K vibrations. The channel's edges are HSE06's at r²SCAN's lattice, with the valence edge raised as spin–orbit coupling raises r²SCAN's. The code is our DFT code, but for the channel's lattice and spin–orbit shift and the glass's ε∞, which are VASP's.", "check_against_measurements": {"summary": "This method failed its check, against internal photoemission from one group on 12 channels and photoemission from seven groups on silicon. Between channels, a change in the insulator's conduction edge over the channel's valence edge was 0.68 eV off (root mean square), where 0.5 was allowed and predicting no change gives 0.70. A change of insulator was 0.69 eV off for electrons, against 0.64, and 0.87 for holes, against 0.92. Without silica, both were about twice as far off as predicting no change. Against internal photoemission, the conduction edges of insulators other than silica lay 0.5 eV too low on silicon, on average, and 0.5 eV too high on germanium. Barriers for holes were 0.7 eV too high on average, and Al₂O₃'s and HfO₂'s on silicon 0.9 to 2.3 eV too high. Nine of the alloy channels weren't compared, SiGe among them. The channel's gap, which the barrier for electrons subtracts, is unchecked, as are the density, the permittivity and the bonds.", "properties": {}}, "caveats": ["The potential feels no long-range field, and it sets where the ions near the interface end up, and so the interface's dipole. Melting eight pairs again in r²SCAN moved their mean barriers by up to 0.7 eV, and the standard errors leave that out.", "A stack has a gap if r²SCAN gives it over 0.3 eV at its one k-point. The others are averaged in, and the mean is unsound if they are the majority.", "By our own rule, a cell is partly crystallised if its cations' strongest Bragg peak is over half a perfect crystal's. Glassy ones have 0.15 to 0.4 of it, and some lie between.", "The hybrid's gaps of these glasses can miss those of real films by about 2 eV either way. Silica's is 9.9 eV against a measured 8.9 (Afanas'ev and Stesmans, 2000)."], "this_stack": {"electron_barrier_ev": 1.51, "hole_barrier_ev": 3.618, "r2scan_gap_at_one_k_point_ev": 0.656}, "mean_of_all_stacks": {"electron_barrier_ev": 1.615, "hole_barrier_ev": 3.513, "percent_with_a_gap": 90.0}, "partly_crystallised": false, "strongest_bragg_peak_of_the_cations": 0.24, "mean_atom_of_the_channel_faces": {"bonds_to_insulator_anions": 2.125, "bonds_to_insulator_cations": 0.0, "bonds_along_the_face": 0.0, "share_with_under_four_bonds": 0.062}, "largest_force_left_ev_angstrom": 0.072, "quench_ps": 13.8, "structure_from_learned_potential": {"lattice_angstrom": [[11.361, 0.0, 0.0], [0.0, 11.361, 0.0], [0.0, 0.0, 33.015]], "sites_fractional": [["Ge", 0.9514, 0.9572, 0.4408], ["Ge", 0.264, 0.2712, 0.4264], ["Ge", 0.9655, 0.4951, 0.4336], ["Ge", 0.2992, 0.7712, 0.4362], ["Ge", 0.465, 0.0116, 0.4496], ["Ge", 0.7729, 0.2702, 0.4321], ["Ge", 0.4806, 0.4691, 0.4243], ["Ge", 0.7459, 0.7616, 0.4104], ["Ge", 0.115, 0.3851, 0.3903], ["Ge", 0.379, 0.1232, 0.3891], ["Ge", 0.1286, 0.8722, 0.3916], ["Ge", 0.3758, 0.6245, 0.3855], ["Ge", 0.6281, 0.3634, 0.3861], ["Ge", 0.879, 0.1202, 0.391], ["Ge", 0.5928, 0.893, 0.3887], ["Ge", 0.8709, 0.6157, 0.3809], ["Ge", 0.0006, 0.2482, 0.3465], ["Ge", 0.2475, 0.9967, 0.3463], ["Ge", 0.0058, 0.7528, 0.3447], ["Ge", 0.2446, 0.5015, 0.345], ["Ge", 0.5006, 0.2445, 0.3442], ["Ge", 0.747, 0.9993, 0.3465], ["Ge", 0.4996, 0.7496, 0.3432], ["Ge", 0.7428, 0.4921, 0.3422], ["Ge", 0.125, 0.125, 0.3011], ["Ge", 0.375, 0.375, 0.3011], ["Ge", 0.125, 0.625, 0.3011], ["Ge", 0.375, 0.875, 0.3011], ["Ge", 0.625, 0.125, 0.3011], ["Ge", 0.875, 0.375, 0.3011], ["Ge", 0.625, 0.625, 0.3011], ["Ge", 0.875, 0.875, 0.3011], ["Ge", 0.0, 0.0, 0.2581], ["Ge", 0.25, 0.25, 0.2581], ["Ge", 0.0, 0.5, 0.2581], ["Ge", 0.25, 0.75, 0.2581], ["Ge", 0.5, 0.0, 0.2581], ["Ge", 0.75, 0.25, 0.2581], ["Ge", 0.5, 0.5, 0.2581], ["Ge", 0.75, 0.75, 0.2581], ["Ge", 0.125, 0.375, 0.2151], ["Ge", 0.375, 0.125, 0.2151], ["Ge", 0.125, 0.875, 0.2151], ["Ge", 0.375, 0.625, 0.2151], ["Ge", 0.625, 0.375, 0.2151], ["Ge", 0.875, 0.125, 0.2151], ["Ge", 0.625, 0.875, 0.2151], ["Ge", 0.875, 0.625, 0.2151], ["Ge", 0.0, 0.25, 0.1721], ["Ge", 0.25, 0.0, 0.1721], ["Ge", 0.0, 0.75, 0.1721], ["Ge", 0.25, 0.5, 0.1721], ["Ge", 0.5, 0.25, 0.1721], ["Ge", 0.75, 0.0, 0.1721], ["Ge", 0.5, 0.75, 0.1721], ["Ge", 0.75, 0.5, 0.1721], ["Ge", 0.125, 0.125, 0.129], ["Ge", 0.375, 0.375, 0.129], ["Ge", 0.125, 0.625, 0.129], ["Ge", 0.375, 0.875, 0.129], ["Ge", 0.625, 0.125, 0.129], ["Ge", 0.875, 0.375, 0.129], ["Ge", 0.625, 0.625, 0.129], ["Ge", 0.875, 0.875, 0.129], ["Ge", 0.9904, 0.0095, 0.0857], ["Ge", 0.2518, 0.2538, 0.0849], ["Ge", 0.0, 0.5021, 0.0837], ["Ge", 0.2478, 0.7581, 0.0866], ["Ge", 0.4985, 0.9999, 0.0842], ["Ge", 0.7502, 0.2542, 0.0867], ["Ge", 0.4931, 0.5053, 0.0859], ["Ge", 0.7518, 0.7536, 0.085], ["Ge", 0.1388, 0.3886, 0.0405], ["Ge", 0.3718, 0.1264, 0.0415], ["Ge", 0.1181, 0.8843, 0.0466], ["Ge", 0.3794, 0.644, 0.0431], ["Ge", 0.6233, 0.3791, 0.0469], ["Ge", 0.8783, 0.1461, 0.0404], ["Ge", 0.6392, 0.8888, 0.0411], ["Ge", 0.8765, 0.6318, 0.0409], ["Ge", 0.0283, 0.2547, 0.9968], ["Ge", 0.2138, 0.0265, 0.0024], ["Ge", 0.0153, 0.7538, 0.0004], ["Ge", 0.2325, 0.5525, 0.9991], ["Ge", 0.52, 0.2398, 0.004], ["Ge", 0.7374, 0.0428, 0.9964], ["Ge", 0.538, 0.7365, 0.002], ["Ge", 0.7316, 0.5133, 0.0034], ["O", 0.184, 0.6251, 0.8702], ["O", 0.7342, 0.1579, 0.556], ["O", 0.3001, 0.4365, 0.7314], ["O", 0.0184, 0.873, 0.7003], ["O", 0.9966, 0.3426, 0.9536], ["O", 0.7364, 0.3852, 0.5956], ["Ta", 0.7585, 0.7629, 0.5494], ["Ta", 0.7078, 0.2004, 0.8674], ["O", 0.0601, 0.8865, 0.7765], ["Ta", 0.1987, 0.8837, 0.5837], ["Ta", 0.4529, 0.4452, 0.6889], ["O", 0.5602, 0.586, 0.6008], ["Ta", 0.8616, 0.5055, 0.719], ["O", 0.5606, 0.5234, 0.4659], ["O", 0.2555, 0.943, 0.9596], ["O", 0.5959, 0.445, 0.6603], ["O", 0.751, 0.6333, 0.7355], ["O", 0.1137, 0.6423, 0.9841], ["O", 0.725, 0.0446, 0.8551], ["O", 0.0467, 0.8848, 0.4773], ["O", 0.3961, 0.6739, 0.8766], ["O", 0.6222, 0.1402, 0.9813], ["O", 0.2982, 0.5485, 0.9506], ["O", 0.728, 0.1945, 0.6502], ["Al", 0.8393, 0.952, 0.8418], ["O", 0.8658, 0.025, 0.484], ["O", 0.2672, 0.7596, 0.6141], ["Ta", 0.5221, 0.7647, 0.8968], ["O", 0.5254, 0.4557, 0.7383], ["O", 0.8678, 0.3832, 0.4519], ["Ta", 0.7228, 0.4557, 0.8151], ["O", 0.4613, 0.4421, 0.8955], ["O", 0.1991, 0.0799, 0.8032], ["Ta", 0.262, 0.13, 0.5169], ["O", 0.9904, 0.6337, 0.7392], ["O", 0.9389, 0.6363, 0.8366], ["O", 0.6029, 0.1994, 0.7237], ["O", 0.5033, 0.7907, 0.954], ["O", 0.3752, 0.2953, 0.7977], ["O", 0.8026, 0.0128, 0.9503], ["O", 0.3391, 0.9181, 0.4516], ["O", 0.2014, 0.7029, 0.4709], ["Ta", 0.7353, 0.7565, 0.7733], ["Ta", 0.3058, 0.6878, 0.821], ["O", 0.3619, 0.1178, 0.7459], ["O", 0.313, 0.4995, 0.8317], ["Ta", 0.4561, 0.9745, 0.6298], ["O", 0.8054, 0.8161, 0.8995], ["O", 0.3728, 0.3693, 0.446], ["O", 0.1735, 0.008, 0.5382], ["O", 0.4146, 0.2841, 0.6748], ["Al", 0.7486, 0.2151, 0.704], ["O", 0.1983, 0.6452, 0.7133], ["Ta", 0.3082, 0.0134, 0.9103], ["O", 0.4074, 0.5905, 0.6662], ["O", 0.4686, 0.3252, 0.9631], ["O", 0.4309, 0.9215, 0.8967], ["O", 0.7931, 0.3604, 0.71], ["Ta", 0.314, 0.5101, 0.8958], ["O", 0.1013, 0.4625, 0.7882], ["O", 0.3179, 0.0426, 0.6621], ["O", 0.1954, 0.1993, 0.4712], ["O", 0.3632, 0.8378, 0.8148], ["O", 0.8463, 0.1104, 0.7236], ["O", 0.8567, 0.8308, 0.4386], ["Ta", 0.0584, 0.7343, 0.4978], ["Ta", 0.7039, 0.5242, 0.6233], ["Ta", 0.7241, 0.0613, 0.5068], ["Al", 0.8958, 0.9145, 0.9261], ["O", 0.1224, 0.7692, 0.5492], ["O", 0.4879, 0.0432, 0.8086], ["O", 0.5863, 0.8361, 0.8514], ["Al", 0.5088, 0.8922, 0.81], ["O", 0.4068, 0.094, 0.4967], ["O", 0.0232, 0.4378, 0.7036], ["O", 0.5902, 0.8264, 0.7704], ["O", 0.7772, 0.4357, 0.9601], ["O", 0.8238, 0.2657, 0.9], ["Ta", 0.1417, 0.5044, 0.7343], ["O", 0.9505, 0.9733, 0.8787], ["O", 0.26, 0.3548, 0.9018], ["O", 0.4953, 0.8141, 0.6249], ["O", 0.4279, 0.7187, 0.4688], ["O", 0.9243, 0.039, 0.8036], ["O", 0.0609, 0.1944, 0.8615], ["Ta", 0.0978, 0.7679, 0.7392], ["Ta", 0.3837, 0.3842, 0.5679], ["Ta", 0.7977, 0.6727, 0.8734], ["O", 0.5527, 0.086, 0.6054], ["O", 0.1161, 0.9477, 0.6269], ["O", 0.1606, 0.688, 0.794], ["Ta", 0.6619, 0.225, 0.6009], ["O", 0.8436, 0.4599, 0.7775], ["O", 0.5598, 0.2233, 0.8886], ["O", 0.7063, 0.2035, 0.4752], ["O", 0.1825, 0.9723, 0.8766], ["O", 0.9855, 0.8395, 0.9587], ["O", 0.7104, 0.6293, 0.8166], ["O", 0.1144, 0.1321, 0.9803], ["Ta", 0.4924, 0.6268, 0.5072], ["O", 0.3521, 0.1469, 0.9431], ["O", 0.7771, 0.4674, 0.8674], ["O", 0.2358, 0.8651, 0.7164], ["O", 0.7155, 0.2803, 0.8188], ["O", 0.8969, 0.7435, 0.5238], ["O", 0.5154, 0.3106, 0.5886], ["O", 0.3962, 0.6266, 0.7786], ["O", 0.5536, 0.4529, 0.8147], ["O", 0.4092, 0.6856, 0.5537], ["Ta", 0.4113, 0.2761, 0.9112], ["O", 0.0848, 0.0782, 0.7165], ["Ta", 0.0682, 0.5445, 0.838], ["O", 0.5988, 0.9855, 0.4787], ["Ta", 0.415, 0.4552, 0.7855], ["O", 0.6277, 0.6176, 0.9863], ["O", 0.886, 0.5929, 0.9144], ["O", 0.9985, 0.5851, 0.4759], ["Ta", 0.3529, 0.135, 0.8078], ["O", 0.0182, 0.4356, 0.8751], ["O", 0.8262, 0.8753, 0.7457], ["O", 0.7704, 0.6689, 0.5955], ["O", 0.8133, 0.8137, 0.8224], ["O", 0.642, 0.6511, 0.897], ["Ta", 0.0718, 0.0548, 0.8421], ["Ta", 0.4622, 0.1447, 0.7044], ["O", 0.3262, 0.4971, 0.6012], ["Ta", 0.9434, 0.9938, 0.745], ["O", 0.816, 0.5513, 0.6642], ["Ta", 0.1684, 0.9768, 0.6841], ["O", 0.4226, 0.47, 0.5237], ["O", 0.3448, 0.9661, 0.585], ["O", 0.6443, 0.6927, 0.5173], ["O", 0.5262, 0.0046, 0.682], ["Ta", 0.8892, 0.4183, 0.9173], ["O", 0.2782, 0.258, 0.5537], ["Ta", 0.4113, 0.6654, 0.6126], ["O", 0.3476, 0.1501, 0.8674], ["O", 0.7262, 0.9235, 0.5478]]}, "structure_after_r2scan": {"lattice_angstrom": [[11.361, 0.0, 0.0], [0.0, 11.361, 0.0], [0.0, 0.0, 33.015]], "sites_fractional": [["Ge", 0.9588, 0.9579, 0.4363], ["Ge", 0.2559, 0.2723, 0.4254], ["Ge", 0.9599, 0.4928, 0.4316], ["Ge", 0.289, 0.7704, 0.4337], ["Ge", 0.4573, 0.0154, 0.4501], ["Ge", 0.7693, 0.2694, 0.4306], ["Ge", 0.4748, 0.4668, 0.4239], ["Ge", 0.7442, 0.771, 0.4064], ["Ge", 0.11, 0.3859, 0.389], ["Ge", 0.372, 0.1258, 0.3894], ["Ge", 0.1261, 0.8716, 0.3919], ["Ge", 0.3751, 0.6259, 0.3864], ["Ge", 0.6237, 0.3638, 0.3864], ["Ge", 0.8765, 0.1207, 0.3909], ["Ge", 0.5869, 0.8976, 0.3877], ["Ge", 0.8655, 0.6158, 0.3805], ["Ge", 0.9978, 0.2471, 0.3455], ["Ge", 0.2458, 0.9951, 0.3461], ["Ge", 0.0044, 0.7514, 0.3444], ["Ge", 0.2454, 0.5016, 0.3447], ["Ge", 0.4987, 0.2432, 0.3439], ["Ge", 0.7469, 0.9992, 0.3456], ["Ge", 0.4996, 0.7484, 0.3427], ["Ge", 0.7403, 0.4899, 0.3414], ["Ge", 0.125, 0.125, 0.3011], ["Ge", 0.375, 0.375, 0.3011], ["Ge", 0.125, 0.625, 0.3011], ["Ge", 0.375, 0.875, 0.3011], ["Ge", 0.625, 0.125, 0.3011], ["Ge", 0.875, 0.375, 0.3011], ["Ge", 0.625, 0.625, 0.3011], ["Ge", 0.875, 0.875, 0.3011], ["Ge", 0.0, 0.0, 0.2581], ["Ge", 0.25, 0.25, 0.2581], ["Ge", 0.0, 0.5, 0.2581], ["Ge", 0.25, 0.75, 0.2581], ["Ge", 0.5, 0.0, 0.2581], ["Ge", 0.75, 0.25, 0.2581], ["Ge", 0.5, 0.5, 0.2581], ["Ge", 0.75, 0.75, 0.2581], ["Ge", 0.125, 0.375, 0.2151], ["Ge", 0.375, 0.125, 0.2151], ["Ge", 0.125, 0.875, 0.2151], ["Ge", 0.375, 0.625, 0.2151], ["Ge", 0.625, 0.375, 0.2151], ["Ge", 0.875, 0.125, 0.2151], ["Ge", 0.625, 0.875, 0.2151], ["Ge", 0.875, 0.625, 0.2151], ["Ge", 0.0, 0.25, 0.1721], ["Ge", 0.25, 0.0, 0.1721], ["Ge", 0.0, 0.75, 0.1721], ["Ge", 0.25, 0.5, 0.1721], ["Ge", 0.5, 0.25, 0.1721], ["Ge", 0.75, 0.0, 0.1721], ["Ge", 0.5, 0.75, 0.1721], ["Ge", 0.75, 0.5, 0.1721], ["Ge", 0.125, 0.125, 0.129], ["Ge", 0.375, 0.375, 0.129], ["Ge", 0.125, 0.625, 0.129], ["Ge", 0.375, 0.875, 0.129], ["Ge", 0.625, 0.125, 0.129], ["Ge", 0.875, 0.375, 0.129], ["Ge", 0.625, 0.625, 0.129], ["Ge", 0.875, 0.875, 0.129], ["Ge", 0.9919, 0.0066, 0.0865], ["Ge", 0.2534, 0.2523, 0.0857], ["Ge", 0.001, 0.5011, 0.0847], ["Ge", 0.2506, 0.7541, 0.0864], ["Ge", 0.4998, 0.9978, 0.085], ["Ge", 0.7515, 0.2521, 0.0868], ["Ge", 0.4942, 0.5035, 0.0859], ["Ge", 0.7521, 0.752, 0.0854], ["Ge", 0.1384, 0.3857, 0.0417], ["Ge", 0.3741, 0.124, 0.0423], ["Ge", 0.1177, 0.8794, 0.0473], ["Ge", 0.3796, 0.6382, 0.0411], ["Ge", 0.6226, 0.3755, 0.0466], ["Ge", 0.8785, 0.1391, 0.0405], ["Ge", 0.6363, 0.8839, 0.0412], ["Ge", 0.8767, 0.6284, 0.0417], ["Ge", 0.03, 0.2492, 0.9998], ["Ge", 0.2157, 0.023, 0.0054], ["Ge", 0.0164, 0.7467, 0.0016], ["Ge", 0.2318, 0.5433, 0.9985], ["Ge", 0.5221, 0.2331, 0.0042], ["Ge", 0.7375, 0.0339, 0.9977], ["Ge", 0.5372, 0.7339, 0.0007], ["Ge", 0.7308, 0.5121, 0.0048], ["O", 0.1842, 0.6142, 0.8665], ["O", 0.7319, 0.1522, 0.5546], ["O", 0.2926, 0.4265, 0.7366], ["O", 0.0035, 0.8607, 0.6958], ["O", 0.9969, 0.3373, 0.9565], ["O", 0.7288, 0.379, 0.5938], ["Ta", 0.7548, 0.7562, 0.548], ["Ta", 0.7211, 0.1818, 0.869], ["O", 0.0563, 0.8552, 0.7724], ["Ta", 0.1873, 0.8798, 0.5824], ["Ta", 0.4506, 0.4379, 0.6871], ["O", 0.5559, 0.5855, 0.6038], ["Ta", 0.8563, 0.4807, 0.7177], ["O", 0.553, 0.5142, 0.4673], ["O", 0.2552, 0.9371, 0.9629], ["O", 0.5923, 0.4376, 0.6595], ["O", 0.7406, 0.6073, 0.734], ["O", 0.1132, 0.6345, 0.985], ["O", 0.7265, 0.0255, 0.8565], ["O", 0.0398, 0.8784, 0.4769], ["O", 0.3977, 0.6457, 0.8731], ["O", 0.6261, 0.1349, 0.9823], ["O", 0.2871, 0.5294, 0.948], ["O", 0.7172, 0.1828, 0.6483], ["Al", 0.8314, 0.9178, 0.8466], ["O", 0.865, 0.0239, 0.4807], ["O", 0.2612, 0.7596, 0.6143], ["Ta", 0.5112, 0.7496, 0.8951], ["O", 0.5184, 0.4391, 0.7374], ["O", 0.8643, 0.3813, 0.4506], ["Ta", 0.7222, 0.4317, 0.8154], ["O", 0.46, 0.4278, 0.8945], ["O", 0.1911, 0.0601, 0.8077], ["Ta", 0.25, 0.1267, 0.5162], ["O", 0.9767, 0.6187, 0.7375], ["O", 0.9363, 0.6142, 0.8352], ["O", 0.5874, 0.1838, 0.7216], ["O", 0.5064, 0.7868, 0.9515], ["O", 0.375, 0.2716, 0.7983], ["O", 0.7954, 0.9943, 0.951], ["O", 0.3377, 0.9141, 0.4503], ["O", 0.1981, 0.7005, 0.4708], ["Ta", 0.7269, 0.7307, 0.7714], ["Ta", 0.3002, 0.6652, 0.8193], ["O", 0.345, 0.1039, 0.7451], ["O", 0.3014, 0.4725, 0.8302], ["Ta", 0.4487, 0.9679, 0.6271], ["O", 0.8089, 0.8086, 0.8936], ["O", 0.3647, 0.3697, 0.4452], ["O", 0.1616, 0.0038, 0.5378], ["O", 0.4006, 0.2791, 0.6747], ["Al", 0.7346, 0.193, 0.7024], ["O", 0.1849, 0.6252, 0.7087], ["Ta", 0.3025, 0.0027, 0.9125], ["O", 0.4023, 0.5855, 0.6674], ["O", 0.4704, 0.3148, 0.9621], ["O", 0.3856, 0.8801, 0.8922], ["O", 0.7871, 0.3361, 0.7086], ["Ta", 0.3093, 0.4867, 0.8937], ["O", 0.0824, 0.4299, 0.79], ["O", 0.3067, 0.0422, 0.6612], ["O", 0.1878, 0.1974, 0.47], ["O", 0.3499, 0.8172, 0.8113], ["O", 0.8299, 0.0853, 0.7231], ["O", 0.8606, 0.835, 0.4324], ["Ta", 0.0536, 0.7288, 0.4966], ["Ta", 0.7024, 0.5189, 0.6217], ["Ta", 0.7247, 0.0581, 0.5041], ["Al", 0.8922, 0.9007, 0.9266], ["O", 0.111, 0.7633, 0.5496], ["O", 0.4806, 0.0195, 0.8035], ["O", 0.5733, 0.8307, 0.8516], ["Al", 0.4975, 0.869, 0.8073], ["O", 0.3966, 0.0903, 0.4977], ["O", 0.0195, 0.4194, 0.7074], ["O", 0.5815, 0.7998, 0.7695], ["O", 0.7781, 0.4327, 0.9617], ["O", 0.8262, 0.254, 0.9048], ["Ta", 0.1347, 0.4933, 0.7387], ["O", 0.9466, 0.9651, 0.88], ["O", 0.2661, 0.3277, 0.9011], ["O", 0.4897, 0.8094, 0.6227], ["O", 0.4211, 0.7138, 0.4699], ["O", 0.9188, 0.0046, 0.8033], ["O", 0.01, 0.2012, 0.8484], ["Ta", 0.0834, 0.7508, 0.7308], ["Ta", 0.3737, 0.3757, 0.568], ["Ta", 0.7929, 0.6543, 0.8712], ["O", 0.5467, 0.0769, 0.6025], ["O", 0.1032, 0.9444, 0.6254], ["O", 0.1637, 0.639, 0.7859], ["Ta", 0.6555, 0.2177, 0.5985], ["O", 0.8368, 0.4397, 0.7759], ["O", 0.5712, 0.2152, 0.8865], ["O", 0.7053, 0.2029, 0.4745], ["O", 0.1582, 0.022, 0.8877], ["O", 0.9819, 0.8243, 0.9583], ["O", 0.7042, 0.6057, 0.8159], ["O", 0.1221, 0.1319, 0.9824], ["Ta", 0.4845, 0.6193, 0.5067], ["O", 0.3832, 0.1217, 0.9425], ["O", 0.7781, 0.4516, 0.8678], ["O", 0.2245, 0.8508, 0.7095], ["O", 0.7336, 0.2585, 0.8202], ["O", 0.8868, 0.7298, 0.5196], ["O", 0.5086, 0.3017, 0.5871], ["O", 0.4127, 0.6044, 0.7841], ["O", 0.5552, 0.4181, 0.8136], ["O", 0.3982, 0.6722, 0.5548], ["Ta", 0.422, 0.2584, 0.9102], ["O", 0.0733, 0.0594, 0.7185], ["Ta", 0.0661, 0.5232, 0.8374], ["O", 0.5945, 0.987, 0.4772], ["Ta", 0.413, 0.4312, 0.7853], ["O", 0.6294, 0.6162, 0.9859], ["O", 0.8809, 0.5848, 0.9136], ["O", 0.9993, 0.579, 0.4738], ["Ta", 0.3478, 0.1126, 0.808], ["O", 0.0247, 0.4279, 0.88], ["O", 0.8184, 0.8494, 0.744], ["O", 0.7697, 0.6603, 0.5944], ["O", 0.8056, 0.7886, 0.8203], ["O", 0.6389, 0.6422, 0.8952], ["Ta", 0.0532, 0.057, 0.8428], ["Ta", 0.4428, 0.1342, 0.7029], ["O", 0.3235, 0.4887, 0.6031], ["Ta", 0.931, 0.972, 0.7447], ["O", 0.8153, 0.5333, 0.6631], ["Ta", 0.1585, 0.9714, 0.6817], ["O", 0.4108, 0.4621, 0.5242], ["O", 0.3337, 0.9634, 0.5839], ["O", 0.6332, 0.6882, 0.5188], ["O", 0.5112, 0.9958, 0.6802], ["Ta", 0.8888, 0.4078, 0.9196], ["O", 0.2652, 0.2531, 0.5536], ["Ta", 0.4024, 0.6591, 0.6125], ["O", 0.3588, 0.1302, 0.8668], ["O", 0.7289, 0.9173, 0.5451]]}, "definitions": "The barrier for holes is the channel's valence edge less the insulator's, and that for electrons is the insulator's conduction edge less the channel's. By our own rule, the glass's valence edge passes over one filled level for every 20 anions, which in oxides usually puts it 0.2 to 0.7 eV under the highest, and with nitrogen can put it further. Its conduction edge passes over up to as many empty levels that are spread over fewer than ten atoms.", "run_times": ["r²SCAN and HSE06 on the channel's crystal in our DFT code (8 atoms): 44 s on 16 vCPUs (Intel Xeon).", "melt, quench and vibrations of the glass with PET-MAD, 6 runs (102 atoms): 797 to 1,451 s each on 4 vCPUs (AMD EPYC, Intel Xeon).", "r²SCAN relaxation of the glass in our DFT code, 6 runs (102 atoms): 92 to 294 s each on 16 vCPUs (AMD EPYC).", "levels of the glass in our DFT code, once with HSE06 and twice with dielectric-dependent PBE0, 6 runs (102 atoms): 207 to 438 s each on 16 vCPUs (AMD EPYC, Intel Xeon).", "melt and quench of the insulator on the channel with PET-MAD, 10 runs (226 atoms): 741 to 2,084 s each on 16 vCPUs (AMD EPYC, Intel Xeon).", "r²SCAN relaxation of the stack in our DFT code, 10 runs (226 atoms): 244 to 686 s each on 16 vCPUs (AMD EPYC, Intel Xeon)."]}